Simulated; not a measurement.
{"formula": "Zr5CuGe3", "space_group": "P6_3/mcm", "property": "optical response and colour of a metal", "method": {"name": "r²SCAN", "program": "dft", "known_error": "In our tests on 21 metals, its reflectance near 633 nm missed the measured one by 4 percentage points in the median, but by 19 to 28 in copper, TiN and AuAl₂, and in an earlier test by 38 in VN."}, "notes": ["The spectrum is that of independent particles, without local fields or spin–orbit coupling. The free electrons' damping isn't calculated, but taken as 0.1 eV. The transitions between bands are smeared by 0.1 eV, and their lifetimes, which would smooth peaks and dips, are left out.", "A reflectance is a flat surface's at normal incidence, and the colour is that of its mirror reflection in daylight. They and ε are means over polarisations. The film is free-standing and has that mean ε, and the sunlight is AM1.5G. The sphere is far smaller than the wavelength, and a value for a range is a mean over photon energy.", "The lowest plasmon is taken as the first energy at which ε₁ rises through zero with an ε₂ under 2, or under 5 if that zero is sharp. The strongest peak of energy loss can lie far higher. Over 8 eV ε₁ often grazes zero, so the plasmon can be many eV wide, and another zero could have counted. Its energy hasn't been tested against measurement."], "structure": {"cell": {"a": 8.258, "c": 5.689}, "sites": [["Zr", "4d", "1/3", "2/3", 0], ["Zr", "6g", 0.2736, 0, 0.25], ["Cu", "2b", 0, 0, 0], ["Ge", "6g", 0.6193, 0, 0.25]], "relaxed_in": "r²SCAN", "starting_structure": "a guess, made by putting other elements into another crystal's structure, and relaxing or resizing it with learned potentials"}, "values": {"unscreened_plasma_energy_of_free_electrons_eV": 3.01, "least_unscreened_plasma_energy_over_polarisations_eV": 2.11, "polarisation_of_plasmon_and_onset": "along c", "lowest_plasmon_eV": 17.15, "interband_onset_eV": null, "reflectance_percent": {"450 nm": 45, "550 nm": 48, "633 nm": 49, "650 nm": 49}, "permittivity_at_633_nm": {"ε1": 4.5, "ε2": 17}, "interband_ε2": {"0.5 eV": 63, "0.75 eV": 23, "1 eV": 19, "1.25 eV": 22, "1.5 eV": 20, "2 eV": 17, "3 eV": 14, "5 eV": 14}, "colour_CIELAB": {"L*": 75, "a*": -1, "b*": 2, "C*": 3}, "sunlight_absorbed_by_an_opaque_piece_percent": 48, "daylight_through_a_10_nm_film_percent": 26, "width_of_hyperbolic_range_eV": 0.0, "absorption_of_a_small_sphere_in_water_um2_per_um3": {"400 to 700 nm": 14, "700 to 1350 nm": 5.8}, "mean_interband_ε2_from_800_to_2500_nm": 25}, "ground_state": {"method": "r²SCAN", "program": "dft", "energy_above_hull_meV_per_atom": 49, "magnetic_order": "none"}, "notes_on_the_results": {"notes": ["The free electrons' plasma energy is 3.01 eV (2.1 across c and 4.3 along c). The plasmon is given for light polarised along c, where the crystal conducts best. That polarisation's ε₁ first rises through zero at 1.57 eV, but with an ε₂ of 18 that is too damped to count as a plasmon. The lowest zero that is sharp, or has little loss, is the plasmon at 17.15 eV.", "Up to 8 eV, the mean ε₂ of the transitions between bands has a local peak of 14 at 5.2 eV. For light polarised along c, the ε₂ of the transitions between bands is already over 1 at 0.3 eV, the lowest energy that is looked at, so no onset is given. A clear window, in which it stays under 1 just above the plasmon, is looked for only where the plasmon lies under 5 eV.", "At 633 nm, by axis, ε is 7.5 + 17i across c and −1.3 + 19i along c. Depending on the polarisation, it reflects 46% across c and 54% along c, a contrast of 8 points.", "The absorption of a small sphere of it in water has no strong, clear peak between 0.5 and 5 eV, but rises to 34 μm² per μm³ by 5 eV. The sphere's plasmon needs ε₁ near −3.5 and a small ε₂.", "From 0.78 eV to 1.56 eV, ε₁ is negative for one polarisation and positive for another, and that is the widest of several such stretches. But to count as hyperbolic it has to be larger in size than ε₂ in both, and no such range is 0.05 eV wide. Within that stretch it comes nearest at 1.08 eV, where ε is 12 + 23i across c and −12 + 14i along c."]}, "run_times": {"this_property": ["r²SCAN single point with independent-particle optics (18 atoms, 216 k-points, 271 bands, k·p interpolation between the k-points): 3.7 min on 4 vCPUs (Intel Xeon)."]}}